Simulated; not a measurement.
{"formula": "PdPt3Sb8", "space_group": "R-3", "property": "Mössbauer parameters", "of": {"nucleus": "121Sb"}, "method": {"name": "r²SCAN", "program": "dft", "known_error": "In our tests its isomer shifts missed 16 measured ones by 0.5 mm/s on average, and its quadrupole couplings missed 83 measured ones of various elements, three of them Sb's, by 10% in the median."}, "notes": ["The parameters are for atoms at rest. Velocities are for the γ ray of 37.13 keV. The coupling is eQVzz, for the ground level's tabulated quadrupole moment Q of −543 mb (Stone, IAEA, INDC(NDS)-0833, 2021). A site's number counts its element's sites in the structure's order.", "The isomer shift is against InSb, from the density at the nucleus by a straight line that is fitted to the measured shifts of 16 sites. In our tests that line put InSb itself at +0.47 mm/s, and not at zero. How well it ranks similar crystals hasn't been tested.", "Spin–orbit coupling is left out, which can move the gradients at and beside Pt and Sb. In our tests it moved some heavy elements' by next to nothing, and Bi's in Bi₂Se₃ by over half."], "values": {"sites": {"Sb1": {"isomer_shift_mm_per_s": -0.32, "quadrupole_coupling_mm_per_s": -2.41, "Vzz_1e21_V_per_m2": 5.49, "asymmetry": 0, "Vzz_axis": "along c (towards a neighbouring Sb)"}, "Sb2": {"isomer_shift_mm_per_s": -0.55, "quadrupole_coupling_mm_per_s": -2.57, "Vzz_1e21_V_per_m2": 5.87, "asymmetry": 0.14, "Vzz_axis": "towards a neighbouring Sb"}}, "mean_isomer_shift_mm_per_s": -0.49}, "structure": {"cell": {"a": 9.215, "c": 11.253}, "sites": [["Pd", "3a", 0, 0, 0], ["Pt", "9e", 0.5, 0, 0], ["Sb", "6c", 0, 0, 0.3753], ["Sb", "18f", 0.0003, 0.2506, 0.8754]], "relaxed_in": "r²SCAN", "starting_structure": "a guess, made by putting other elements into another crystal's structure, and relaxing or resizing it with learned potentials"}, "ground_state": {"method": "r²SCAN", "program": "dft", "energy_above_hull_meV_per_atom": 1, "magnetic_order": "none"}, "notes_on_the_results": {"notes": ["By Löwdin's projections, Sb1's valence shell holds 1.71 s and 3.29 p electrons, of which the p orbital along the axis of Vzz holds 1.00 electrons, and the two across it 1.15 each on average; Sb2's valence shell holds 1.71 s and 3.29 p electrons, of which the p orbital along the axis of Vzz holds 1.00 electrons, and the two across it 1.14 each on average. These counts move charge from anions to cations, so they compare only between sites with like neighbours, and to about 0.03 electron. In our tests an imbalance of under 0.2 electron followed the gradient poorly. In a few test crystals an s electron was worth about −19 mm/s of shift, and a p electron +1."]}, "run_times": {"this_property": ["r²SCAN single point with electric field gradients, 2 runs (12 atoms): 10 s (432 k-points) and 12 s (686 k-points) on 16 vCPUs (AMD EPYC).", "r²SCAN single point (12 atoms, 432 k-points): 12 s on 16 vCPUs (AMD EPYC).", "Together these used 9.1 vCPU-minutes."]}}